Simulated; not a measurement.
{"property": "capture of carriers at a defect's level", "host": "monoclinic HfO₂", "formula": "HfO2", "space_group": "P2_1/c", "defect": "Ca on a site of Hf next to Ta on a site of Hf", "symbol": "Ca_Hf–Ta_Hf", "level": "(+1/0)", "method": "Every value is calculated by DFT, and not measured, in our plane-wave PAW DFT code. Each is under its method's name: the screened hybrid HSE06; DD-r²SCAN, which is r²SCAN with a share of 1/ε∞ = 0.22 of unscreened exact exchange; the middle-range hybrid HISS; or plain r²SCAN, whose gap is too narrow. The cell has 144 sites, on r²SCAN's lattice, with one mean-value k-point and smooth cutoffs centred on 510 eV (HSE06 and HISS) and 540 eV (DD-r²SCAN and r²SCAN). Each charge's start came from a search of many sites, shapes and spins in r²SCAN and HSE06, on an earlier build. HSE06 relaxed those starts. To find two states that a downhill path joins, one charge's structure is then given the other charge and relaxed. Each method relaxed both states at those spins, and followed each along the line through the minima, with closed shells kept unpolarised. Lower electronic states were searched for at both minima's structures, and not at the other points. The points take a looser SCF tolerance than the default, which moved a test's energy by under 0.2 meV. Where the carrier leaves its orbital on the defect, the difference of the two curves is extended as a straight line. Levels have Kumagai and Oba's correction (Phys. Rev. B 89, 195205), and count from that method's own band edges. The ions beyond the cell are added, as a second vibration that a point charge displaces, to the relaxation energies, Huang–Rhys factors, light, barriers and cross-sections. Cross-sections follow Alkauskas, Yan and Van de Walle (Phys. Rev. B 90, 075202), on each method's anharmonic curves. All take HSE06's electron–phonon coupling with the bands within 26 meV of the edge, uncorrected for the cell's charge, and a point charge's Sommerfeld factor at HSE06's harmonic mean mass. That analysis is by our own code. There is no spin–orbit coupling, dispersion term, vibrational entropy or narrowing of the gap by vibrations.", "lab_check": {"result": "This kind missed most of the marks that were set before it was compared with measurements. Only its levels passed. The figures are HSE06's, mostly for Si, Ge and GaN, and no gate oxide or silicon nitride was checked.", "levels": "Passed in HSE06 and DD-r²SCAN, and missed in the other two. 55 of 57 were found, and missed by 0.13 eV on average (10% of the gap), and by up to 0.67. DD-r²SCAN's missed by 0.13, HISS's by 0.18 and r²SCAN's by 0.28. Differences within a host missed by 0.14 eV, which is 90% of their mean size, though those over 0.2 eV had the right sign in 93% of pairs. The only three in oxides (Ga₂O₃ and ZnO) were all about 0.4 eV too shallow (34 to 71% of their depth). HSE06's gaps of GaN and AlN are 8% too narrow, and the other hybrids' 5 to 16% too wide. Oxides' gaps may be further off.", "relaxation_energies": "Missed. 20 were too large by 0.17 eV on average (53% of the measured mean), as an offset and not a factor, and the other hybrids' were larger still. In GaN about 0.07 eV of that comes from how the measured ones are defined. Changes within a host were good to 28%, and those over 0.1 eV had the right sign in 96% of pairs. Ten phonon energies were 37% too low, largely as they leave out the ions beyond the cell.", "light": "Missed. All 16 energies were too low, by 0.45 eV on average (17%; DD-r²SCAN's missed by 12% and HISS's by 11%) and by up to 1.3 in ZnO, though changes over 0.2 eV within a host all had the right sign. Ten widths in GaN were within 11% on average, but their order was unreliable.", "cross_sections": "Missed badly. 30 of 44 got a value. The 16 that release under three times their relaxation energy were off by a median factor of 10, and by up to 10⁵. The other 14 were off by a median factor of about 6,000, and by up to 10¹⁰ or more, nearly all too low, as were all 7 at attractive centres.", "barriers": "Missed. The cross-sections' own had a value for only 11, which missed by 0.02 eV on average, or as much as their size. Of the 16 classical barriers on the curves, 8 were under 0.1 eV, and the rest were 0.12 to 2.3 eV. So a high barrier or a small cross-section here doesn't show that the real capture is slow."}, "known_error": "A random sample, of 69 levels of 25 defects, was repeated in HSE06 in a cell about twice as large, at one k-point. In gaps over 2 eV the levels moved by 0.3% of the gap on average, the relaxation energies by 1.5% of their mean and the barriers by 5% of theirs. In narrower gaps those were 1.3%, 7% and 27%, the last mostly in a few cases. Cross-sections typically moved under twofold, but at worst by over 10⁵ (in Ge). By the later, fuller set of those repeats, about one in nine distances between the minima, and one in seven Huang–Rhys factors, moved by 10% or more. Searching 26 crossings in all coordinates changed their barriers by about 20% of their mean, and lowered 5 by over 0.1 eV. In a small cell, VASP's HSE06 repeated 172 sums of the two relaxation energies to 0.3% of their mean in the wider gaps, and to 0.5% in the narrower. In one more it ended in another electronic state, and was 55% higher. A barrier that rests on an extended curve is rough. Searching 61 defects again, with three times the random moves, found a lower state at 7 of their 183 stable charges (4%).", "definitions": "Q is the mass-weighted distance along the straight line from the higher charge's minimum (x = 0) to the lower's (x = 1). A charge's relaxation energy is its energy at the other's structure above its own minimum. Its phonon energy is from the cell's curvature along Q about that minimum, and its Huang–Rhys factor counts the phonons in its relaxation. A barrier on the curves is the least classical energy at which the two states meet, with the carrier at its band's edge. Tunnelling or a crossing off the line can make a real activation energy far lower, and a repulsive centre's field adds to it. Marcus's is (released − λ)²/4λ, for the mean relaxation energy λ, where the two are within twofold. A capture is inverted if it releases more than the final charge's relaxation energy. Light's energies are vertical ones, between the level and that band's edge. They're given where they lie in the gap and both charges keep the carrier on the defect, and don't show that it glows. A width is at half height, for a Gaussian. It takes one vibration along the line for all those in the cell, and so is narrower than they would give wherever soft and stiff ones both take part. A cross-section is for direct capture by many phonons alone, into one final structure, and is the coefficient over √(3kT/m), with the density-of-states mass. It leaves out capture through excited or hydrogen-like states, other vibrations, Auger capture and light, so a real one can be far larger. The carrier is taken to be in its band, though many oxides trap holes by themselves. A host's atom between the sites, with an empty site beside it, has sometimes just swung aside by about 1 Å, with its bonds whole. A small v is a vacancy.", "notes_with_values_in_HSE06_unless_they_name_another_method": ["In this host HSE06 traps a hole with no defect, about 0.11 eV from its band's edge. So a defect binds one only by as much as its level is deeper than that.", "Some of these results are doubtful; see the notes after them."], "band_gap_eV": {"HSE06": 5.72, "DD-r²SCAN": 6.58, "HISS": 6.58, "r²SCAN": 4.59}, "level_above_valence_band_eV": {"HSE06": 0.83, "DD-r²SCAN": 1.09, "HISS": 1.4, "r²SCAN": -0.18}, "distance_between_the_minima_u½Å": {"HSE06": 4.95, "DD-r²SCAN": 4.95, "HISS": 5.18, "r²SCAN": 4.81}, "longest_move_of_an_atom_Å": {"HSE06": 0.61, "DD-r²SCAN": 0.62, "HISS": 0.68, "r²SCAN": 0.54}, "part_of_each_relaxation_energy_from_ions_beyond_the_cell_eV": 0.28, "states": [{"charge": 1, "net_spin_μB": 0, "structure_in_HSE06": "One Ca lies on a 7-fold site of Hf, with 6 O at 2.23 to 2.34 Å. One Ta lies on a 7-fold site of Hf, with 7 O at 1.87 to 2.25 Å. Those two atoms are 3.95 Å apart. Of the host's other atoms, these have drawn together: O–O from 2.53 to 1.47 Å and O–Hf from 3.57 to 2.87 Å.", "relaxation_is_a_rough_one_from_an_extended_curve_in": "HSE06, DD-r²SCAN, HISS and r²SCAN", "relaxation_energy_eV": {"HSE06": 2.15, "DD-r²SCAN": 2.32, "HISS": 3.0, "r²SCAN": 1.43}, "phonon_energy_meV": {"HSE06": 45, "DD-r²SCAN": 46, "HISS": 48, "r²SCAN": 43}, "Huang_Rhys_factor": {"HSE06": 44.0, "DD-r²SCAN": 48.0, "HISS": 60.0, "r²SCAN": 30.0}}, {"charge": 0, "net_spin_μB": 1, "structure_in_HSE06": "One Ca lies on a 7-fold site of Hf, with 7 O at 2.25 to 2.37 Å. One Ta lies on a 7-fold site of Hf, with 7 O at 1.87 to 2.24 Å. Those two atoms are 3.94 Å apart.", "relaxation_is_a_rough_one_from_an_extended_curve_in": "HSE06", "relaxation_energy_eV": {"HSE06": 4.42, "DD-r²SCAN": 4.53, "HISS": 4.88, "r²SCAN": 4.02}, "phonon_energy_meV": {"HSE06": 32, "DD-r²SCAN": 32, "HISS": 31, "r²SCAN": 28}, "Huang_Rhys_factor": {"HSE06": 130.0, "DD-r²SCAN": 140.0, "HISS": 150.0, "r²SCAN": 140.0}}], "electron_capture": {"reaction": "Ca_Hf–Ta_Hf(+1) + e⁻ → Ca_Hf–Ta_Hf(0)", "centre": "attractive", "energy_released_eV": {"HSE06": 4.89, "DD-r²SCAN": 5.49, "HISS": 5.18, "r²SCAN": 4.77}, "barrier_rests_on_an_extended_curve_in": "HSE06, DD-r²SCAN, HISS and r²SCAN", "barrier_on_the_curves_eV": {"HSE06": 0.01, "DD-r²SCAN": 0.06, "HISS": 0.01, "r²SCAN": 0.04}, "Marcus's_barrier_eV": {"DD-r²SCAN": 0.31, "HISS": 0.1}, "emitted_light_eV": {"DD-r²SCAN": 0.96, "HISS": 0.3, "r²SCAN": 0.75}, "no_cross_section": "No usable electron–phonon coupling was obtained."}, "hole_capture": {"reaction": "Ca_Hf–Ta_Hf(0) + h⁺ → Ca_Hf–Ta_Hf(+1)", "centre": "neutral", "energy_released_eV": {"HSE06": 0.83, "DD-r²SCAN": 1.09, "HISS": 1.4, "r²SCAN": -0.18}, "Marcus's_barrier_eV": {"DD-r²SCAN": 0.4, "HISS": 0.41}, "absorbed_light_that_frees_the_carrier_eV": {"DD-r²SCAN": 5.62, "HISS": 6.27, "r²SCAN": 3.83}, "no_cross_section": "No usable electron–phonon coupling was obtained."}, "agreement_between_methods": {"the_level_lies": {"in the gap's lower half": "HSE06, DD-r²SCAN and HISS", "outside the gap": "r²SCAN"}, "the_lower_barrier_on_the_curves_is": {"the electron's": "HSE06, DD-r²SCAN, HISS and r²SCAN"}, "the_electron's_capture_is": {"inverted": "HSE06, DD-r²SCAN, HISS and r²SCAN"}, "the_hole's_capture_is": {"not inverted": "HSE06, DD-r²SCAN, HISS and r²SCAN"}, "range_of_λ_among_the_hybrids_as_percent_of_its_mean": 18}, "atoms_in_HSE06": {"orbital_that_takes_the_carrier": "By Löwdin's projections at x = 0.5 and one k-point, which can make like atoms differ, it has 44% on O13 (mostly p) and 41% on O14 (mostly p), and 6% on the half of the atoms that is furthest from the defect.", "bonds_and_near_distances_that_change_most_Å_from_+1_to_0": ["O13–O14 1.467 → 2.125", "O13–Ca1 2.937 → 2.338", "O13–Hf1 2.874 → 3.198", "Hf2–O14 2.653 → 2.353", "Hf3–O14 2.374 → 2.225", "O15–Hf2 2.009 → 2.122"], "columns": "atom | place at x = 0, in Å from the defect's middle | move to x = 1, in Å | moments at x = 0 and 1, in μB | Bader charges likewise", "nearest_atoms": ["Ca1 | -1.43 -1.34 0.21 | 0.01 0.00 0.02 | 0.00 0.03 | 1.61 1.60", "Ta1 | 1.43 1.34 -0.21 | 0.00 0.00 0.00 | 0.00 0.00 | 3.08 3.08", "O1 | -0.09 0.29 -0.51 | -0.03 0.05 0.02 | 0.00 0.00 | -1.28 -1.27", "O2 | 0.32 2.76 0.48 | 0.02 0.03 -0.01 | 0.00 0.00 | -1.31 -1.32", "O3 | 2.09 -0.04 1.16 | 0.00 -0.02 -0.01 | 0.00 0.00 | -1.37 -1.38", "O4 | 0.76 1.96 -2.06 | 0.01 -0.01 -0.01 | 0.00 0.00 | -1.33 -1.34", "O5 | 2.99 2.40 -1.14 | 0.00 0.00 0.00 | 0.00 0.00 | -1.38 -1.39", "O6 | 2.53 -0.21 -1.41 | -0.02 0.00 0.01 | 0.00 0.00 | -1.40 -1.40", "O7 | -2.16 -2.86 -1.28 | 0.01 0.00 0.00 | 0.00 0.00 | -1.40 -1.40", "O8 | 2.58 2.38 1.42 | -0.01 -0.02 -0.01 | 0.00 0.00 | -1.39 -1.39", "O9 | -0.67 -0.61 2.22 | 0.00 -0.01 0.05 | 0.00 0.01 | -1.35 -1.34", "O10 | -2.58 -2.93 1.47 | -0.02 0.00 0.01 | 0.00 0.00 | -1.40 -1.40", "O11 | -3.09 -0.10 1.30 | -0.01 0.00 0.01 | 0.00 0.00 | -1.40 -1.40", "O12 | -2.58 -0.18 -1.47 | -0.01 0.00 0.00 | 0.00 0.00 | -1.40 -1.40", "O13 | 1.19 -2.53 0.78 | -0.53 0.18 -0.24 | 0.00 0.57 | -0.74 -0.99", "Hf1 | 3.67 -1.22 0.17 | -0.03 -0.04 0.03 | 0.00 0.00 | 2.77 2.77", "Hf2 | 1.49 -4.15 -0.47 | 0.02 0.15 0.17 | 0.00 0.00 | 2.75 2.77", "O14 | 2.49 -2.63 1.46 | 0.06 -0.15 -0.04 | 0.00 0.34 | -0.76 -1.20", "Hf3 | 3.25 -4.37 2.89 | -0.01 0.04 -0.03 | 0.00 0.02 | 2.76 2.77", "O15 | 2.60 -5.50 -1.48 | -0.03 0.05 0.04 | 0.00 0.00 | -1.40 -1.41"]}, "curves_in_HSE06": {"columns": "x | Q in u½Å | the cell's energy in eV above its own minimum, of Ca_Hf–Ta_Hf(+1) | of Ca_Hf–Ta_Hf(0). Brackets mark a point that the curve leaves out, as one charge's electrons are changing their state there or before it, and a dash one that wasn't obtained.", "points": ["-0.51 | -2.54 | 2.653 | –", "-0.40 | -2.00 | 1.446 | –", "-0.29 | -1.42 | 0.638 | –", "-0.18 | -0.87 | 0.213 | (4.711)", "0.00 | 0.00 | 0.000 | (4.126)", "0.17 | 0.82 | 0.137 | 2.744", "0.33 | 1.65 | 0.467 | 1.635", "0.50 | 2.47 | 0.886 | 0.856", "0.67 | 3.30 | 1.289 | 0.358", "0.83 | 4.12 | 1.571 | 0.085", "1.00 | 4.95 | (1.710) | 0.000", "1.21 | 5.99 | (1.774) | 0.126", "1.46 | 7.24 | (1.893) | 0.554", "1.80 | 8.90 | – | 1.705", "1.94 | 9.61 | – | 2.652"]}, "host_crystal": {"primitive_cell_Å": ["5.1136 0.0000 -0.0068", "0.0000 5.1816 0.0000", "-0.8647 0.0000 5.2237"], "supercell_matrix": [[-1, 2, -1], [1, 2, 1], [2, -1, -1]], "nearest_image_Å": 12.4, "means_over_directions_in_r²SCAN": {"optical_permittivity": 4.55, "static_permittivity": 17.6, "mean_longitudinal_optical_phonon_meV": 83}, "masses_of_one_band_and_valley_in_HSE06": {"electron": {"density_of_states": 1.6, "harmonic_mean": 1.3}, "hole": {"density_of_states": 3.1, "harmonic_mean": 2.7}}}, "notes_on_the_results": {"notes_with_values_in_HSE06_unless_they_name_another_method": ["This Ca_Hf–Ta_Hf(+1) lies 0.44 eV above the lowest that was found at that charge, and so is metastable. The level between the two charges' lowest states is at 1.27 eV from the valence band's edge.", "Ca_Hf–Ta_Hf(0) is never the lowest charge (a negative U), by at least 0.28 eV: +1 and -1 are equal at 0.99 eV from the valence band's edge.", "In HSE06, DD-r²SCAN and HISS an atom moves by over 0.6 Å, so one straight vibration describes the change only roughly.", "In r²SCAN the level lies outside the gap, so one of the two charges would give up its carrier to a band."]}, "run_times": ["HSE06 relaxation and search for lower electronic states in our DFT code, 4 runs (144 atoms): 34 to 85 s each on one H100.", "HSE06 in our DFT code: both charges' relaxations, the points of both curves, and the searches for lower electronic states (144 atoms): 295 s on one H100.", "HSE06 relaxation of the perfect supercell, and band edges in the primitive cell, in our DFT code (144 atoms): 19 s on one H200.", "HSE06 electron–phonon couplings with the band edges in our DFT code (144 atoms): 68 s on one H100.", "DD-r²SCAN in our DFT code: both charges' relaxations, the points of both curves, and the searches for lower electronic states (144 atoms): 404 s on one H100.", "DD-r²SCAN relaxation of the perfect supercell, and band edges in the primitive cell, in our DFT code (144 atoms): 17 s on one H200.", "HISS in our DFT code: both charges' relaxations, the points of both curves, and the searches for lower electronic states (144 atoms): 396 s on one H100.", "HISS relaxation of the perfect supercell, and band edges in the primitive cell, in our DFT code (144 atoms): 49 s on one H200.", "r²SCAN in our DFT code: both charges' relaxations, the points of both curves, and the searches for lower electronic states (144 atoms): 1,492 s on 32 vCPUs (AMD EPYC 9755).", "r²SCAN relaxation of the perfect supercell, and band edges in the primitive cell, in our DFT code (144 atoms): 20 s on 32 vCPUs (AMD EPYC)."]}